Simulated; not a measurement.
{"formula": "Lu5Ni2In4", "space_group": "Pbam", "property": "electric field gradients and quadrupole couplings", "method": {"name": "r²SCAN", "program": "our DFT code", "known_error": "In our tests on 74 crystals, 83 quadrupole couplings of various elements lay typically 10% from the measured ones, and within 25% four times in five, though small ones can be far off."}, "notes": ["The gradients are for atoms at rest. Vzz is the tensor's principal value of largest size. A coupling is the size of eQVzz/h, for the isotope's tabulated quadrupole moment Q (Stone, IAEA, INDC(NDS)-0833, 2021). A site's number counts its element's sites in the structure's order.", "Spin–orbit coupling is left out, which can move the gradients at and beside Lu and In. In our tests it moved some heavy elements' by next to nothing, and Bi's in Bi₂Se₃ by over half.", "The gradient at Ni is less sure than the known error says. In our repeats of gradients over 0.3 × 10²¹ V/m² that passed our other checks, our DFT code's and VASP's sizes differed by over a quarter at 17 of 48 sites of Ni and 12 of 44 of Ir, against 4% of all others."], "values": {"sites": {"Lu1": {"Vzz_1e21_V_per_m2": -3.83, "asymmetry": 0.49, "isotope": "175Lu", "quadrupole_coupling_size_MHz": 324, "highest_NQR_line_MHz": 67.6}, "Lu2": {"Vzz_1e21_V_per_m2": 5.47, "asymmetry": 0.03, "isotope": "175Lu", "quadrupole_coupling_size_MHz": 461, "highest_NQR_line_MHz": 98.8}, "Lu3": {"Vzz_1e21_V_per_m2": 16.3, "asymmetry": 0.44, "isotope": "175Lu", "quadrupole_coupling_size_MHz": 1372, "highest_NQR_line_MHz": 288}, "Ni": {"Vzz_1e21_V_per_m2": 4.25, "asymmetry": 0.33, "isotope": "61Ni", "quadrupole_coupling_size_MHz": 16.6, "highest_NQR_line_MHz": 8.47}, "In1": {"Vzz_1e21_V_per_m2": -10.3, "asymmetry": 0.42, "Vzz_axis": "towards a neighbouring Ni", "isotope": "115In", "quadrupole_coupling_size_MHz": 192, "highest_NQR_line_MHz": 31.6}, "In2": {"Vzz_1e21_V_per_m2": -9.99, "asymmetry": 0.32, "Vzz_axis": "towards a neighbouring Ni", "isotope": "115In", "quadrupole_coupling_size_MHz": 186, "highest_NQR_line_MHz": 30.8}}}, "structure": {"cell": {"a": 7.794, "b": 17.538, "c": 3.505}, "sites": [["Lu", "2a", 0, 0, 0], ["Lu", "4g", 0.1174, 0.4123, 0], ["Lu", "4g", 0.2474, 0.2212, 0], ["Ni", "4h", 0.029, 0.3041, 0.5], ["In", "4h", 0.0734, 0.848, 0.5], ["In", "4h", 0.2054, 0.5687, 0.5]], "relaxed_in": "r²SCAN", "starting_structure": "a calculated one from the Materials Project"}, "ground_state": {"method": "r²SCAN", "program": "our DFT code", "energy_above_hull_meV_per_atom": 0, "magnetic_order": "none"}, "notes_on_the_results": {"notes": ["By Löwdin's projections, In1's p orbital along the axis of Vzz holds 0.92 electrons, and the two across it 0.76 each on average; In2's p orbital along the axis of Vzz holds 0.91 electrons, and the two across it 0.76 each on average. These counts move charge from anions to cations, so they compare only between sites with like neighbours, and to about 0.03 electron. In our tests an imbalance of under 0.2 electron followed the gradient poorly.", "At Lu1, Lu2, Lu3 and Ni, a coarser mesh of k-points may change the gradient by up to a quarter, or by 0.04 × 10²¹ V/m² where it is small."]}, "run_times": {"this_property": ["Our DFT code, r²SCAN single point with electric field gradients, 2 runs (22 atoms): 53 s (200 k-points) and 71 s (420 k-points) on 16 vCPUs (AMD EPYC).", "Our DFT code, r²SCAN single point (22 atoms, 200 k-points): 74 s on 16 vCPUs (AMD EPYC).", "Together these used 53 vCPU-minutes."]}}